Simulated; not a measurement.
{"formula": "CoInSn4", "space_group": "C2/c", "property": "Mössbauer parameters", "of": {"nucleus": "119Sn"}, "method": {"name": "r²SCAN", "program": "dft", "known_error": "In our tests its isomer shifts missed 27 measured ones by 0.12 mm/s on average, and its splittings were typically a quarter off, and too large for tin(II)."}, "notes": ["The parameters are for atoms at rest. Velocities are for the γ ray of 23.87 keV. The splitting has the sign of eQVzz, for the excited level's tabulated quadrupole moment Q of −132 mb (Stone, IAEA, INDC(NDS)-0833, 2021). A site's number counts its element's sites in the structure's order.", "The hyperfine field rests on the calculated magnetic order, leaves out its orbital and dipolar parts, and isn't given as a value. At Sb in Pd₂MnSb it was 15% too large (Phys. Rev. C 13, OSTI 7362589).", "The isomer shift is against CaSnO₃ or SnO₂, from the density at the nucleus by a straight line that is fitted to the measured shifts of 27 sites. How well it ranks similar crystals hasn't been tested.", "Spin–orbit coupling is left out, which can move the gradients at and beside In and Sn. In our tests it moved some heavy elements' by next to nothing, and Bi's in Bi₂Se₃ by over half.", "The gradients are those of the magnetic state, whose order, uneven filling of the orbitals or slight distortion can give a site a gradient or an asymmetry that the structure's symmetry forbids.", "The remaining notes are on the crystal's structure and ground state.", "r²SCAN puts the magnetic metals Cr, Fe and Co too low in energy beside many of their compounds, so one that has been made can seem unstable, most of all where that element is among its competing phases. r²SCAN puts grey tin, the reference for Sn, about 0.1 eV per atom too far below white tin, the metal (against the real difference in Mehl et al., arXiv:2010.07168). So a metal's formation energy can be about 0.1 eV too high for each Sn atom, as our fit to measured intermetallics also finds, with a wide scatter. That changes its energy above the hull only where elemental Sn is a competing phase.", "r²SCAN can give a metal moments that are too large, or that the real one lacks, and can choose the wrong order."], "caution": "The crystal's structure or ground state is in some doubt; see the notes after the results.", "structure": {"cell": {"a": 9.54, "b": 10.334, "c": 5.79, "beta": 92.28}, "sites": [["Co", "4e", 0, 0.0063, 0.25], ["In", "4e", 0, 0.5499, 0.25], ["Sn", "8f", 0.0973, 0.199, 0.0017], ["Sn", "8f", 0.2181, 0.0957, 0.5209]], "relaxed_in": "r²SCAN", "starting_structure": "a calculated one from the Alexandria database"}, "values": {"sites": {"Sn1": {"isomer_shift_mm_per_s": 2.49, "quadrupole_splitting_mm_per_s": 1.34, "Vzz_1e21_V_per_m2": -15.8, "asymmetry": 0.37, "Vzz_axis": "at 25° to its shortest bond (to Co)", "contact_hyperfine_field_T": null}, "Sn2": {"isomer_shift_mm_per_s": 2.56, "quadrupole_splitting_mm_per_s": 1.07, "Vzz_1e21_V_per_m2": -12.1, "asymmetry": 0.62, "Vzz_axis": "at 37° to its shortest bond (to Co)", "contact_hyperfine_field_T": null}}, "mean_isomer_shift_mm_per_s": 2.52}, "ground_state": {"method": "r²SCAN", "program": "dft", "energy_above_hull_meV_per_atom": 119, "magnetic_order": "ferromagnetic", "kind_of_order_is_decided_in_this_method": false}, "notes_on_the_results": {"notes": ["At Sn1 the calculation gives a contact hyperfine field of +21.4 T, counted as positive along the crystal's net spin moment.", "At Sn2 the calculation gives a contact hyperfine field of +22.0 T, counted as positive along the crystal's net spin moment.", "By Löwdin's projections, Sn1's valence shell holds 1.56 s and 2.47 p electrons, of which the p orbital along the axis of Vzz holds 0.93 electrons, and the two across it 0.77 each on average; Sn2's valence shell holds 1.59 s and 2.44 p electrons, of which the p orbital along the axis of Vzz holds 0.90 electrons, and the two across it 0.77 each on average. These counts move charge from anions to cations, so they compare only between sites with like neighbours, and to about 0.03 electron. In our tests an imbalance of under 0.2 electron followed the gradient poorly. In a few test crystals an s electron was worth about +3.6 mm/s of shift, and a p electron −0.4.", "The remaining notes are on the crystal's structure and ground state.", "The magnetic order is undecided, since the lowest states are too close to rank with confidence."]}, "run_times": {"this_property": ["r²SCAN single point with electric field gradients, 2 runs (12 atoms, spin-polarised): 69 s (336 k-points) and 2.1 min (686 k-points) on 16 vCPUs (AMD EPYC).", "r²SCAN single point (12 atoms, 384 k-points, spin-polarised): 94 s on 16 vCPUs (AMD EPYC).", "Together these used 78 vCPU-minutes."]}}